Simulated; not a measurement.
{"formula": "Fe2Co13", "space_group": "P-1", "property": "orbital make-up of the electronic states", "method": {"name": "r²SCAN, with Löwdin's projections of the states", "program": "our DFT code", "known_error": "In our tests on 61 crystals, our DFT code and VASP agreed within 0.05 eV on a centre and 1 point on a share nine times in ten, but another choice of orbitals often changes a share by 10 to 60% of itself, and typically moves a centre by 0.1 eV, or by 0.3 for an early metal's d and 0.7 for a metal's p."}, "notes": ["Our DFT code projects the states on free atoms' orbitals, made orthogonal by Löwdin's method, and our own script averages over energy, so counts and shares are approximate.", "A shell's centre is the mean energy of the middle 80% of its filled states, over all its element's atoms, and its marks are the means around their 10% and 90% points. Its count includes its share of the bonds, so a formally empty shell has one too.", "Energies are from the Fermi level, and states are counted down to −12 eV. A shell may have gaps between its marks, so its centre is a mean and needn't be a level. Weight in a distant band can pull a mark far out, and the centre too.", "Densities of states are of both spins, and are converged to about 5%, except beside narrow peaks and in dips. Those at the Fermi level are averaged over about 0.1 eV, so beside a steep edge they take in its tail.", "The rest of the states lies in shells that aren't named, such as most elements' outer s, or in no orbital, as between the atoms. Most metals' empty p shells aren't projected on, so their neighbours' counts and shares take in part of that weight.", "The remaining notes are on the crystal's structure and ground state.", "r²SCAN puts the magnetic metals Cr, Fe and Co too low in energy beside many of their compounds, so one that has been made can seem unstable, most of all where that element is among its competing phases.", "r²SCAN can give a metal moments that are too large, or that the real one lacks, and can choose the wrong order."], "structure": {"cell": {"a": 4.302, "b": 5.57, "c": 7.488, "alpha": 102.77, "beta": 106.33, "gamma": 97.58}, "sites": [["Fe", "2i", 0.4003, 0.7958, 0.5344], ["Co", "1a", 0, 0, 0], ["Co", "2i", 0.0092, 0.0028, 0.6702], ["Co", "2i", 0.1895, 0.3967, 0.2624], ["Co", "2i", 0.2018, 0.401, 0.9335], ["Co", "2i", 0.2051, 0.4005, 0.6035], ["Co", "2i", 0.3947, 0.7973, 0.1952], ["Co", "2i", 0.4043, 0.8002, 0.8699]], "relaxed_in": "r²SCAN", "starting_structure": "a calculated one from the Alexandria database"}, "values": {"filled_shells": {"Fe 3d": {"electrons_per_atom": 6.7, "centre_eV": -3.02, "lower_mark_eV": -5.2, "upper_mark_eV": -1.0}, "Co 3d": {"electrons_per_atom": 7.8, "centre_eV": -2.88, "lower_mark_eV": -5.0, "upper_mark_eV": -1.0}}, "states_at_the_fermi_level_per_eV_per_atom": 0.66, "mean_states_per_eV_per_atom_in_ranges_from_the_fermi_level": {"−1.5 to 0 eV": 1.0, "−0.3 to 0 eV": 0.66, "0 to 0.3 eV": 0.69, "0 to 1.5 eV": 1.06}, "shares_at_the_fermi_level_percent": {"Co 3d": 75, "Fe 3d": 10, "the rest": 14}, "states_at_the_fermi_level_per_eV_per_atom_of_its_element": {"Fe 3d": 0.52, "Co 3d": 0.58}}, "ground_state": {"method": "r²SCAN", "program": "our DFT code", "energy_above_hull_meV_per_atom": 54, "magnetic_order": "ferromagnetic"}, "notes_on_the_results": {"notes": ["Within 1.5 eV of the Fermi level the density of states, per eV and atom and averaged over about 0.1 eV, is highest (1.83) at the lower end of that range. Within 1.5 eV of the Fermi level it is lowest (0.65) at −0.10 eV."]}, "run_times": {"this_property": ["Our DFT code, r²SCAN single point with density of states (15 atoms, 315 k-points, 2,080-point k-mesh for the density of states, spin-polarised): 6.3 min on 16 vCPUs (AMD EPYC)."]}}